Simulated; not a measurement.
{"formula": "Ag2Au3S3", "space_group": "C2", "property": "phonon spectrum", "method": {"name": "harmonic phonons by finite displacements in r²SCAN+rVV10", "program": "Our DFT code for the forces and phonopy 4.13 for the interpolation, with our own scripts for the force constants and sums", "known_error": "In our tests of r²SCAN, 11 of 136 crystals with a measured structure had an imaginary mode, and in 7 crystals whose lowest mode was at 20i to 73i cm⁻¹, VASP's lay within 9 cm⁻¹ of it."}, "notes": ["The force constants are from frozen waves at 6 distinct wavevectors, on a superlattice that is at least 9 Å across. The softest waves were calculated again with more k-points.", "The electrons are smeared by 0.15 eV, which weakens any anomaly that comes from the Fermi surface.", "The zone's boundary is listed only where a wave doubles the cell.", "In a metal an imaginary mode can depend on the functional: in our test on a compound without moments, one of about 70i cm⁻¹ in r²SCAN was a real 75 in PBEsol.", "The k-points can move a metal's low modes far: in our tests a denser mesh raised one by half in one metal, and made a large imaginary one real in another.", "The dispersion's lines are in the reciprocal axes of the conventional cell, and run from Γ up to the wave that doubles the primitive cell. A point with * is interpolated, which is least sure for the lowest branches, and can make a real mode imaginary. On a superlattice under 10 Å across, a low mode with * can be off by half or more, as one was in our test of HfVGe.", "A negative frequency is an imaginary one.", "Wavevectors q are in the reciprocal axes of the conventional cell.", "The values leave out spin–orbit coupling."], "caution": "Some of these results are doubtful; see the notes after them.", "values": {"has_imaginary_modes": true, "most_imaginary_frequency_cm-1": -27, "most_imaginary_at": "q = (0, 0, 1/2)", "highest_frequency_cm-1": 399, "optical_frequencies_at_gamma_cm-1": [36, 37, 49, 52, 63, 70, 81, 84, 90, 114, 137, 142, 217, 234, 241, 250, 322, 328, 355, 357, 398], "frequencies_at_zone_boundary_cm-1": {"q = (0, 0, 1/2)": [-27, 27, 37, 37, 41, 49, 56, 57, 67, 78, 87, 100, 112, 126, 135, 225, 228, 242, 250, 316, 338, 357, 357, 399], "q = (1, 0, 0)": [-12, 30, 36, 44, 47, 52, 60, 65, 65, 79, 89, 94, 108, 128, 132, 221, 230, 232, 257, 315, 335, 356, 357, 398], "q = (1/2, 1/2, 1/2)": [16, 26, 38, 41, 43, 51, 57, 64, 66, 72, 91, 105, 110, 121, 136, 222, 234, 242, 248, 321, 335, 355, 360, 398], "q = (1, 0, 1/2)": [22, 23, 35, 37, 51, 52, 60, 63, 71, 72, 79, 91, 115, 131, 146, 212, 234, 243, 253, 320, 334, 354, 359, 399], "q = (1/2, 1/2, 0)": [25, 28, 32, 36, 41, 45, 59, 61, 71, 73, 88, 99, 113, 123, 134, 224, 234, 241, 247, 321, 330, 354, 359, 398]}, "dispersion_cm-1": {"(ζ, 0, 0)": {"ζ = 0": [0, 0, 0, 36, 37, 49, 52, 63, 70, 81, 84, 90, 114, 137, 142, 217, 234, 241, 250, 322, 328, 355, 357, 398], "ζ = 1/4*": [10, 15, 27, 35, 39, 47, 53, 59, 72, 78, 85, 90, 115, 136, 141, 217, 234, 241, 251, 320, 330, 354, 358, 398], "ζ = 1/2*": [17, 29, 33, 36, 43, 51, 53, 57, 72, 77, 82, 89, 115, 134, 137, 218, 233, 238, 253, 317, 333, 354, 359, 398], "ζ = 3/4*": [9, 31, 35, 42, 43, 51, 57, 63, 72, 78, 85, 89, 112, 131, 132, 220, 232, 233, 255, 315, 335, 355, 358, 398], "ζ = 1": [-12, 30, 36, 44, 47, 52, 60, 65, 65, 79, 89, 94, 108, 128, 132, 221, 230, 232, 257, 315, 335, 356, 357, 398]}, "(0, ζ, 0)": {"ζ = 0": [0, 0, 0, 36, 37, 49, 52, 63, 70, 81, 84, 90, 114, 137, 142, 217, 234, 241, 250, 322, 328, 355, 357, 398], "ζ = 1/4*": [9, 13, 18, 35, 40, 50, 54, 62, 69, 80, 85, 95, 113, 135, 136, 220, 234, 241, 249, 324, 326, 355, 357, 398], "ζ = 1/2*": [14, 23, 29, 36, 42, 50, 59, 62, 67, 79, 87, 107, 109, 120, 134, 226, 234, 235, 251, 322, 329, 356, 357, 398], "ζ = 3/4*": [5, 28, 34, 43, 46, 49, 59, 63, 66, 78, 92, 97, 111, 121, 133, 226, 229, 233, 255, 317, 334, 356, 357, 398], "ζ = 1": [-12, 30, 36, 44, 47, 52, 60, 65, 65, 79, 89, 94, 108, 128, 132, 221, 230, 232, 257, 315, 335, 356, 357, 398]}, "(0, 0, ζ)": {"ζ = 0": [0, 0, 0, 36, 37, 49, 52, 63, 70, 81, 84, 90, 114, 137, 142, 217, 234, 241, 250, 322, 328, 355, 357, 398], "ζ = 1/8*": [-9, 15, 21, 37, 39, 48, 52, 61, 71, 79, 85, 88, 114, 135, 142, 218, 233, 241, 251, 320, 331, 355, 357, 399], "ζ = 1/4*": [7, 20, 29, 39, 45, 46, 52, 60, 73, 76, 84, 90, 114, 132, 140, 220, 231, 242, 251, 318, 334, 356, 357, 399], "ζ = 3/8*": [-17, 20, 35, 38, 41, 50, 53, 60, 68, 77, 86, 96, 113, 128, 136, 223, 230, 242, 250, 316, 337, 357, 357, 399], "ζ = 1/2": [-27, 27, 37, 37, 41, 49, 56, 57, 67, 78, 87, 100, 112, 126, 135, 225, 228, 242, 250, 316, 338, 357, 357, 399]}}, "density_of_states": {"bin_width_cm-1": 20, "percent_of_modes": [3, 11, 14, 12, 7, 6, 7, 0, 0, 0, 2, 8, 7, 0, 0, 2, 6, 8, 0, 4], "percent_imaginary": 0.9}, "mean_frequency_cm-1": null, "zero_point_energy_meV_per_atom": null, "vibrational_entropy_J_per_K_mol_atoms": null, "isochoric_heat_capacity_J_per_K_mol_atoms": null}, "structure": {"cell": {"a": 9.759, "b": 7.425, "c": 4.895, "beta": 81.28}, "sites": [["Ag", "4c", 0.1882, 0, 0.6306], ["Au", "2a", 0, 0.232, 0], ["Au", "4c", 0.1358, 0.7026, 0.1004], ["S", "2b", 0, 0.7986, 0.5], ["S", "4c", 0.1791, 0.227, 0.2565]], "relaxed_in": "r²SCAN+rVV10", "starting_structure": "a calculated one from the Alexandria database"}, "ground_state": {"method": "r²SCAN+rVV10", "program": "our DFT code", "energy_above_hull_meV_per_atom": 123, "magnetic_order": "none"}, "notes_on_the_results": {"notes": ["There are imaginary modes at 2 of the 6 wavevectors that were calculated. The lowest calculated mode is 27i cm⁻¹ at q = (0, 0, 1/2). It has 65% of its kinetic energy on Au, 18% on Ag and 17% on S. So the crystal, as calculated, would distort at 0 K, unless zero-point motion prevents it. Heat can make such a structure stable, which harmonic phonons can't show.", "The sums over the modes don't count as values, since they need every mode to be real. With every imaginary mode, which is 0.8% of all, taken as a real one of the same size, the sums over the zone give a mean frequency of 156 cm⁻¹, a zero-point energy of 28.9 meV per atom, and at 298 K an entropy of 42.5 and a heat capacity of 23.2 J/(K·mol of atoms). The lowest gap in the spectrum runs from 146 to 206 cm⁻¹.", "The remaining notes are on the crystal's structure and ground state.", "The crystal's relaxation moved far from the starting structure."]}, "run_times": {"this_property": ["Our DFT code, r²SCAN+rVV10 single point, 140 runs: from 13 s (8 atoms, 512 k-points) to 4.3 min (16 atoms, 672 k-points) on 16 vCPUs, summing to 3.3 h.", "phonopy, phonon spectrum and thermal properties from given force constants (8 atoms): 2 s on 4 vCPUs (Intel Xeon).", "phonopy, phonon density of states from given force constants (8 atoms): 1 s on 4 vCPUs (Intel Xeon).", "phonopy, phonon dispersion from given force constants (8 atoms): 1 s on 4 vCPUs (Intel Xeon).", "Together these used 52 vCPU-hours."]}}